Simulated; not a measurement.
{"material": "amorphous Si₃N₄", "defect": "I in place of N", "method": "These results are calculated by density functional theory, in the hybrid HSE06 unless a key names another functional. The film is modelled by 6 periodic cells, with no surface, which were chosen from 32 for a low energy, a wide gap and few dangling bonds. First learned NEP potentials quenched them from the melt at about 20 K/ps and a chosen density, with springs against gas molecules, and the learned PET-MAD-S 1.6 annealed those. r²SCAN then aged each by keeping whichever of over 100 local disturbances lowered it, and r²SCAN+rVV10 relaxed it to zero stress. Plain r²SCAN then relaxed its atoms once more. Each site is a random N atom of a cell. The film only relaxes about the defect, and isn't melted or annealed with it, so an impurity that was there during growth may be bonded otherwise. Our plane-wave PAW DFT code relaxed each charge at fixed volume and spin, first in r²SCAN (500 eV) from distorted starts and from the neighbouring charges' structures, and then in HSE06 (450 eV) from the best of those, at Γ. Spin–orbit coupling and zero-point motion are left out. Charged cells have Kumagai and Oba's correction, and vertical levels that of Gake et al., both in our own code, with the film's dielectric constants from perturbation theory in r²SCAN, at Γ in one to three of its cells.", "known_error": "In our tests, mostly on vacancies, H and main-group guests in oxides and nitrides, a site's thermodynamic level in HSE06 moved by 0.05 eV in VASP at the same structures (root mean square), by 0.2 in a cell four times as large, and by 0.2 with 60% more starts, which moved a mean of six sites by 0.1. Most hardly moved, and a few by 1 eV or more. Those starts moved HSE06's vertical levels by 0.4 eV, and formation energies in both HSE06 and r²SCAN by 0.2, apart from two sites in Si₃N₄. Where we compared them, HSE06's gaps of such cells lay from about 1.5 eV under measured ones (SiO₂ and AlN) to about 1 over (Nb₂O₅), so whether a level near an edge is in a real film's gap isn't settled.", "check_against_measurements": "We found no measured level of an identified defect in an amorphous nitride. In HSE06, eleven vertical levels in amorphous oxides were 0.9 eV from measured absorption, photoemission and detrapping energies (root mean square), which misses our bar of 0.6, though an absorption also has the attraction that these leave out. The error in a change was 1.2 eV, against 2.1 for predicting none. HSE06's thermodynamic levels in two silicate glasses failed against redox potentials in melts: under 80% of pairs were in order, and changes were worse than predicting none. A melt compensates each charge and these cells don't, and the errors follow the defect's charge, by about 1 eV for each unit.", "warnings": ["Some of these results are doubtful; see the notes after them."], "definitions": "A level is the Fermi level at which two relaxed charges are equal in energy, whatever barrier lies between them. A vertical level keeps the atoms of its first charge, and has no attraction between electron and hole. Each method's edges are its own highest filled and lowest empty levels of the same cell with nothing added. They can be tail states, and they and the film's own traps can lie on the miscoordinated atoms that a fast quench leaves. U is the level at which a charge gains an electron less that at which it loses one. It is given only at sites where every carrier is on or beside the defect, so its mean needn't be the difference of the mean levels. A carrier counts as spread if under about half of it lies in a sphere of 15 atoms' volume. So small a cell can't hold a shallow, hydrogen-like state. A state with no unpaired electron is spin-restricted. Each method has its own state of each charge, which is the lowest that it found, except that one with a spread carrier has to be 0.7 eV lower to count, and one with a carrier trapped elsewhere 0.5 eV. Charges that weren't tried can be lower, as the film itself can trap further carriers. A bond is any contact within 0.45 Å of the covalent radii's sum that no third atom bridges at over 80°. Formation energies have the Fermi level at the method's own valence edge, and exchange atoms with solid I₂ and N₂ molecules. They leave out what the glass itself gained, where undoing the defect shows a gain. An atom's spin or share is that in its Voronoi cell.", "charges_tried": ["+2", "+1", "0", "−1"], "site": "3 of 6", "place_angstrom": [8.18, 10.38, 5.86], "bonds_of_the_N_that_was_there_in_r2scan": "Si at 1.71, Si at 1.71, Si at 1.77 Å", "the_host_cells_atoms_by_number_of_bonds_in_r2scan": {"N": {"2": 2, "3": 58, "4": 4}, "Si": {"4": 46, "5": 2}}, "structure_before_relaxing_made_from_the_r2scan_host": {"lattice_angstrom": [[10.363, -0.041, -0.136], [-0.044, 10.863, -0.003], [-0.137, -0.004, 10.615]], "positions_angstrom": {"N1": [3.04, 2.51, 8.43], "N2": [-0.09, 9.05, 1.24], "N3": [1.96, 9.87, 6.26], "N4": [-0.07, 11.38, 4.75], "N5": [0.28, 3.41, 8.57], "N6": [6.81, 1.57, 6.49], "N7": [0.49, 6.35, 8.91], "N8": [5.92, 7.85, 3.99], "N9": [4.31, 0.57, 6.84], "N10": [3.05, 3.86, 4.14], "N11": [4.93, 1.54, 4.39], "N12": [10.06, 4.34, 0.41], "N13": [9.51, 6.53, 1.94], "N14": [2.11, 1.58, 4.83], "N15": [7.26, 5.48, 0.38], "N16": [8.99, 7.84, 4.51], "N17": [4.69, 0.67, 9.92], "N18": [4.78, 9.0, 10.05], "N19": [0.64, 0.8, 7.42], "N20": [9.69, 5.72, 6.24], "N21": [2.15, 7.24, 5.91], "N22": [6.83, 2.34, 9.8], "N23": [4.6, 6.34, 0.4], "N24": [0.63, 3.12, 2.92], "N25": [9.13, 1.8, 0.97], "N26": [2.05, 4.66, 6.71], "N27": [8.69, 7.51, 9.84], "N28": [7.23, 5.23, 6.66], "N29": [8.1, 3.93, 2.38], "N30": [4.66, 8.51, 6.81], "N31": [4.69, 3.41, 6.43], "N32": [3.4, 6.92, 8.5], "N33": [0.88, 5.75, 4.14], "N34": [4.54, 5.79, 5.53], "N35": [4.69, 3.61, 0.44], "N36": [1.81, 2.39, 0.62], "N37": [10.05, 8.76, 7.19], "N38": [7.55, 8.2, 1.79], "N39": [2.55, 10.18, 0.77], "N40": [6.65, 3.65, 4.76], "N41": [8.69, -0.62, 2.88], "N42": [6.31, 1.79, 1.8], "N43": [3.6, 1.41, 2.37], "N44": [8.1, 1.71, 3.92], "N45": [7.56, 7.81, 6.54], "N46": [8.73, 0.95, 8.56], "N47": [0.87, 8.62, 3.64], "N48": [9.04, 2.95, 6.47], "N49": [3.75, 7.38, 2.89], "N50": [0.96, 0.48, 2.42], "N51": [7.62, 5.99, 4.08], "N52": [3.59, 9.48, 4.52], "N53": [2.67, 10.45, 8.66], "N54": [5.63, 10.14, 2.57], "N55": [8.56, 5.0, 8.76], "N56": [6.17, 7.05, 8.76], "N57": [2.23, 7.42, 0.35], "N58": [7.39, 10.55, 0.2], "N59": [5.56, 5.2, 2.7], "N60": [2.22, 4.71, 9.71], "N61": [0.71, 9.08, 9.41], "N62": [2.53, 4.99, 1.76], "N63": [6.62, 9.94, 8.14], "Si64": [9.86, 1.98, 7.73], "Si65": [3.51, 10.14, 10.1], "Si66": [7.54, 6.21, 9.46], "Si67": [3.42, 2.16, 3.93], "Si68": [7.61, 0.29, 7.33], "Si69": [-0.07, 7.1, 3.56], "Si70": [3.61, 1.02, 8.36], "Si71": [1.25, 0.56, 5.87], "Si72": [4.93, 6.43, 3.76], "Si73": [6.28, 8.32, 7.52], "Si74": [5.98, 10.22, 9.72], "Si75": [1.0, 5.84, 5.91], "Si76": [5.22, 0.94, 2.8], "Si77": [3.81, 9.92, 6.21], "Si78": [7.52, 7.58, 3.44], "Si79": [2.05, 8.69, 4.9], "Si80": [8.7, 0.21, 4.36], "Si81": [7.75, 2.52, 5.39], "Si82": [1.98, 3.71, 8.28], "Si83": [2.07, 6.41, 9.5], "Si84": [8.74, 4.54, 7.14], "Si85": [10.15, 4.77, 9.37], "Si86": [2.92, 3.82, 0.46], "Si87": [9.01, 7.86, 0.9], "Si88": [2.27, 0.89, 1.43], "Si89": [0.0, 9.91, 2.71], "Si90": [6.99, 4.6, 3.44], "Si91": [5.61, 5.08, 0.93], "Si92": [0.8, 1.6, 3.7], "Si93": [5.21, 1.77, 6.05], "Si94": [1.71, 4.5, 3.22], "Si95": [7.26, 9.9, 1.81], "Si96": [1.07, 9.98, 7.97], "Si97": [3.63, 7.11, 6.8], "Si98": [0.2, 2.86, 1.2], "Si99": [5.88, 4.57, 6.0], "Si100": [3.42, 4.32, 5.73], "Si101": [7.94, 2.22, 2.23], "Si102": [5.66, 2.2, 0.15], "Si103": [3.22, 6.58, 1.46], "Si104": [8.75, 5.05, 1.27], "Si105": [8.83, 8.81, 6.04], "Si106": [4.71, 7.31, 9.63], "Si107": [1.38, 8.93, 0.37], "Si108": [10.0, 7.84, 8.69], "Si109": [8.15, 6.4, 5.68], "Si110": [8.03, 1.26, 10.16], "Si111": [4.7, 8.87, 3.36], "I112": [8.18, 10.38, 5.86]}}, "gap_in_hse06_ev": 4.19, "gap_in_r2scan_ev": 3.3, "levels": [{"charges": "+2/+1", "above_valence_edge_in_hse06_ev": 1.74, "below_conduction_edge_in_hse06_ev": 2.44, "above_valence_edge_in_r2scan_ev": 1.1}, {"charges": "+1/0", "above_valence_edge_in_hse06_ev": 0.95, "below_conduction_edge_in_hse06_ev": 3.24, "above_valence_edge_in_r2scan_ev": 0.44}, {"charges": "0/−1", "above_valence_edge_in_hse06_ev": 3.09, "below_conduction_edge_in_hse06_ev": 1.1, "above_valence_edge_in_r2scan_ev": 2.41, "notes_on_hse06": ["Here a carrier lies mainly on the film's atoms beyond the defect's first neighbours at charge −1, in a trap that the film has anyway or that the defect made."]}, {"charges": "+2/0", "above_valence_edge_in_hse06_ev": 1.35, "below_conduction_edge_in_hse06_ev": 2.84, "above_valence_edge_in_r2scan_ev": 0.77}], "vertical_levels": [{"from_charge": "+2", "to_charge": "+1", "above_valence_edge_in_hse06_ev": 3.17, "below_conduction_edge_in_hse06_ev": 1.01}, {"from_charge": "+1", "to_charge": "+2", "above_valence_edge_in_hse06_ev": 0.23, "below_conduction_edge_in_hse06_ev": 3.96}, {"from_charge": "+1", "to_charge": "0", "above_valence_edge_in_hse06_ev": 2.67, "below_conduction_edge_in_hse06_ev": 1.51}], "u_by_charge_in_hse06_ev": {"+1": -0.79}, "states_in_hse06": [{"charge": "+2", "unpaired_electrons": 0, "lowest_of_the_charges_tried_at_fermi_levels": "below 1.35 eV", "formation_energy_in_r2scan_ev": 5.31, "correction_included_in_hse06_ev": 1.38, "bonds_of_the_added_I": "Si at 2.35, Si at 2.49 Å", "other_minima": [{"uncorrected_energy_over_this_in_hse06_ev": 0.21, "unpaired_electrons": 0}], "unpaired_electrons_tried_in_either_method": [0], "starts": {"HSE06": 2, "r²SCAN": 8}, "largest_force_ev_per_angstrom": 0.017, "relaxed_positions_of_atoms_that_moved_over_0.15_angstrom": {"N6": [6.76, 1.76, 6.62], "N22": [6.72, 1.89, 9.59], "N41": [8.78, -0.54, 2.72], "N44": [8.12, 1.87, 3.87], "N45": [7.61, 7.72, 6.69], "N46": [8.8, 1.05, 8.71], "N63": [6.55, 10.11, 8.26], "Si68": [7.16, 0.99, 8.11], "Si80": [8.76, 0.37, 4.08], "Si102": [5.56, 2.1, 0.09], "Si105": [8.9, 8.6, 6.02], "Si109": [8.09, 6.29, 5.77], "Si110": [8.14, 1.12, 10.32], "I112": [7.07, 10.14, 5.34]}}, {"charge": "+1", "unpaired_electrons": 1, "carriers": "on or beside the defect", "formation_energy_in_r2scan_ev": 6.41, "correction_included_in_hse06_ev": 0.51, "bonds_of_the_added_I": "Si at 2.39, Si at 2.75, Si at 2.93 Å", "atoms_with_most_spin": [{"atom": "Si105", "spin": 0.39, "from_the_added_atom_angstrom": 2.8, "bonds": "N at 1.68, N at 1.74, N at 1.81, I at 2.75 Å"}, {"atom": "I112", "spin": 0.18}], "unpaired_electrons_tried_in_either_method": [1], "starts": {"HSE06": 1, "r²SCAN": 11}, "largest_force_ev_per_angstrom": 0.022, "relaxed_positions_of_atoms_that_moved_over_0.15_angstrom": {"N4": [-0.14, 11.46, 4.86], "N6": [6.77, 1.76, 6.64], "N22": [6.73, 1.89, 9.62], "N45": [7.68, 7.86, 6.65], "N46": [8.81, 1.06, 8.72], "N63": [6.56, 10.14, 8.27], "Si68": [7.16, 0.99, 8.12], "Si73": [6.35, 8.46, 7.59], "Si102": [5.57, 2.08, 0.12], "Si105": [8.97, 8.82, 5.96], "Si110": [8.14, 1.11, 10.34], "I112": [6.67, 10.15, 5.22]}}, {"charge": "0", "unpaired_electrons": 0, "carriers": "on or beside the defect", "lowest_of_the_charges_tried_at_fermi_levels": "above 1.35 eV and below 3.09 eV", "formation_energy_in_r2scan_ev": 6.85, "bonds_of_the_added_I": "Si at 2.63, Si at 2.75, Si at 2.93 Å", "shortest_new_or_shortened_unbridged_contacts_between_the_films_cations": ["Si80–Si92 at 2.24 Å"], "other_minima": [{"uncorrected_energy_over_this_in_hse06_ev": 0.26, "unpaired_electrons": 0}], "unpaired_electrons_tried_in_either_method": [0, 2], "starts": {"HSE06": 2, "r²SCAN": 21}, "largest_force_ev_per_angstrom": 0.018, "relaxed_positions_of_atoms_that_moved_over_0.15_angstrom": {"N4": [-0.52, 10.51, 5.38], "N6": [6.73, 1.81, 6.67], "N10": [2.95, 3.75, 4.2], "N14": [1.82, 1.44, 4.79], "N17": [4.6, 0.63, 10.03], "N22": [6.72, 1.9, 9.62], "N41": [8.79, -0.5, 2.76], "N45": [7.76, 7.92, 6.66], "N46": [8.8, 1.09, 8.72], "N63": [6.55, 10.16, 8.28], "Si67": [3.24, 2.04, 3.99], "Si68": [7.15, 1.01, 8.12], "Si71": [1.05, 0.37, 5.88], "Si73": [6.38, 8.49, 7.54], "Si74": [5.92, 10.2, 9.86], "Si80": [9.08, 0.53, 4.07], "Si92": [0.57, 1.68, 3.6], "Si102": [5.56, 2.09, 0.12], "Si105": [9.06, 8.98, 5.92], "Si110": [8.13, 1.14, 10.34], "I112": [6.85, 10.19, 5.21]}}, {"charge": "−1", "unpaired_electrons": 1, "carriers": "some trapped elsewhere in the film", "lowest_of_the_charges_tried_at_fermi_levels": "above 3.09 eV", "formation_energy_in_r2scan_ev": 9.25, "correction_included_in_hse06_ev": -0.09, "bonds_of_the_added_I": "Si at 2.62, Si at 2.77, Si at 2.91 Å", "shortest_new_or_shortened_unbridged_contacts_between_the_films_cations": ["Si80–Si92 at 2.23 Å"], "atoms_with_most_spin": [{"atom": "Si97", "spin": 0.54, "from_the_added_atom_angstrom": 4.8, "bonds": "N at 1.72, N at 1.78, N at 1.80 Å"}, {"atom": "N34", "spin": 0.12, "from_the_added_atom_angstrom": 5.1, "bonds": "Si at 1.72, Si at 1.75, Si at 1.78 Å"}], "other_minima": [{"uncorrected_energy_over_this_in_hse06_ev": 0.26, "unpaired_electrons": 1}, {"uncorrected_energy_over_this_in_hse06_ev": 1.16, "unpaired_electrons": 1, "carriers": "on or beside the defect"}], "unpaired_electrons_tried_in_either_method": [1], "starts": {"HSE06": 4, "r²SCAN": 27}, "largest_force_ev_per_angstrom": 0.012, "relaxed_positions_of_atoms_that_moved_over_0.15_angstrom": {"N4": [-0.52, 10.5, 5.4], "N6": [6.73, 1.81, 6.66], "N10": [2.9, 3.69, 4.2], "N14": [1.81, 1.39, 4.77], "N22": [6.73, 1.9, 9.62], "N32": [3.26, 7.21, 8.7], "N34": [4.64, 5.62, 5.15], "N41": [8.8, -0.53, 2.77], "N45": [7.75, 7.9, 6.66], "N46": [8.81, 1.1, 8.7], "N57": [2.13, 7.34, 0.47], "N63": [6.56, 10.17, 8.29], "Si67": [3.23, 2.02, 3.99], "Si68": [7.16, 1.01, 8.11], "Si71": [1.05, 0.35, 5.89], "Si73": [6.34, 8.48, 7.54], "Si74": [5.94, 10.24, 9.87], "Si80": [9.09, 0.5, 4.07], "Si92": [0.57, 1.66, 3.6], "Si97": [3.61, 7.14, 7.02], "Si105": [9.05, 8.97, 5.93], "Si110": [8.15, 1.13, 10.32], "I112": [6.83, 10.18, 5.22]}}], "notes_on_the_results": {"warnings": ["In Si₃N₄, in both HSE06 and r²SCAN, a longer search lowered a few sites of defects in place of N by 2 eV or more, as the network rebonded about them, so these formation energies are the least settled."]}}